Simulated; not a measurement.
{"material": "AlN with Sc on 50% of the cation sites, as a (0001) film at -2% biaxial strain", "wanted": "its permittivity, stiffness and piezoelectric constants", "series": ["AlN with n Sc on cation sites, in a cell of 48 formula units, as a film at -2% strain: the number n changes", "AlN with 24 Sc on cation sites, in a cell of 48 formula units, as a film: the strain changes"], "method": "Plane-wave PAW DFT in our DFT code, at 0 K, in a neutral periodic cell of 48 formula units, Al24Sc24N48, with a smooth cutoff centred at 570 eV (510 in HSE06). Structures were searched with the learned potential PET-MAD, and relaxed on the forces of r²SCAN+rVV10. The cations are in one fixed quasi-random arrangement. The film is a bulk cell with no surfaces, whose plane is held at this strain from the same composition's stress-free wurtzite phase (positive is tensile). Its height is free. Values in r²SCAN, PBEsol and LDA are each relaxed again in that functional, on its own lattice. Gaps are between the last filled and the first empty level on four k-points that include Γ, after a search for lower electronic states, and HSE06's are on the r²SCAN+rVV10 structures. Optical permittivities and Born charges are by perturbation theory, on k-points that our DFT code refines. The ions' harmonic response, the stiffness and the Berry phases are by finite differences on the k-point (¼, ¼, ¼).", "definitions": "Permittivities are relative and at fixed strain, stiffnesses are at fixed field, and piezoelectric constants are the proper ones. All are those of one domain, with no part from moving walls, hopping defects or a change of phase. Axis 3 is c, from a cation to the anion that it bonds along c, and the tensors are averaged about it. d33f = e33/C33 and e31f = e31 − e33·C13/C33 are a clamped film's, kt² = e33²/(e33² + ε₀·ε33·C33), and the sound speed is the longitudinal one at open circuit. Stiffnesses are the slopes of the stress in the strained state, and C13 is that of σ3. The effective polar frequency is that at which one vibration with all the Born charges' strength would give the ions' part of the permittivity. The shifts are means along axis 3, for a field or a strain along it, and linearity is tested only there. Coordinations are Hoppe's effective ones.", "known_errors": ["Mean errors of r²SCAN+rVV10 against measurements at room temperature, with marks that were set beforehand: undoped wurtzites' stiffness, 5% on 15 values (mark 10%); undoped wurtzites' piezoelectric constants, 17% on 6 values (mark 20%); undoped wurtzites' static permittivity, 8% on 5 values (mark 15%); AlScN's stiffness, 5% on 14 values (mark 10%) and 8% on 6 changes with doping (mark 50%); AlScN's piezoelectric constants e, 10% on 11 values (mark 20%) and 22% on 2 changes with doping (mark 50%); AlScN's piezoelectric constants d, 13% on 7 values (mark 30%); d33 in wurtzite alloys other than AlScN, 57% on 4 values (mark 30%), which misses; their gain in d33, 37% on 6 changes with doping (mark 50%); AlN alloys' coupling, 36% on 7 values (mark 30%) and 65% on 2 changes with doping (mark 50%), which misses; AlN alloys' sound speed, 6% on 5 values (mark 7%) and 20% on 3 changes with doping (mark 50%); AlN alloys' static permittivity, 19% on 8 values (mark 20%); wurtzites' optical permittivity, 12% on 11 values (mark 10%) and 37% on 5 changes with doping (mark 50%), which misses.", "For AlN and its alloys alone, the sizes were off by these amounts: static permittivity −35 to +15% (9 values); constants e −13 to +24% (14 values); constants d −22 to +28% (9 values); coupling −4 to +94% (7 values); stiffness −16 to +14% (19 values); optical permittivity −6 to −3% (3 values).", "Most alloys' measured values are films' or resonators', and laboratories differ by up to about half, so that error may not all be the method's. Strained films, GaN's piezoelectric constants and hosts other than AlN, GaN and ZnO weren't checked against measurements.", "Against denser k-meshes, in three alloys, the semilocal permittivities, stiffnesses and e33 moved by 0.2% at most, and the shears' e by under 2%.", "In 8 polar cells VASP, along our DFT code's patterns of shifts, differed on average by 12.6% in the ions' part of ε33, 1.2% in e33 and 0.3% in C33.", "In 12 nitride alloys, the standard deviation between two or three quasi-random arrangements was 0 to 8% in e33, 1 to 12% in d33f and 0 to 5% in ε33."], "phases": {"wurtzite": {"static_permittivity_33": {"r²SCAN+rVV10": 14.43, "r²SCAN": 14.06}, "static_permittivity_11": {"r²SCAN+rVV10": 9.98, "r²SCAN": 10.0}, "optical_permittivity_33": {"r²SCAN+rVV10": 5.58, "r²SCAN": 5.53}, "optical_permittivity_11": {"r²SCAN+rVV10": 5.29, "r²SCAN": 5.26}, "e33_C_per_m2": {"r²SCAN+rVV10": 2.84, "r²SCAN": 2.58}, "e31_C_per_m2": {"r²SCAN+rVV10": -0.82, "r²SCAN": -0.77}, "e15_C_per_m2": {"r²SCAN+rVV10": -0.24, "r²SCAN": -0.25}, "d33f_pm_per_V": {"r²SCAN+rVV10": 17.39, "r²SCAN": 14.72}, "e31f_C_per_m2": {"r²SCAN+rVV10": -3.3, "r²SCAN": -2.82}, "thickness_coupling_kt2_percent": {"r²SCAN+rVV10": 27.9, "r²SCAN": 23.4}, "C33_GPa": {"r²SCAN+rVV10": 163, "r²SCAN": 175}, "C11_GPa": {"r²SCAN+rVV10": 293, "r²SCAN": 293}, "C12_GPa": {"r²SCAN+rVV10": 164, "r²SCAN": 160}, "C13_GPa": {"r²SCAN+rVV10": 143, "r²SCAN": 139}, "C44_GPa": {"r²SCAN+rVV10": 97, "r²SCAN": 93}, "sound_speed_along_c_km_per_s": {"r²SCAN+rVV10": 8.07, "r²SCAN": 8.13}, "gap_eV": {"r²SCAN+rVV10": 3.53, "r²SCAN": 3.6, "HSE06": 4.4}, "lattice_constants_A": {"r²SCAN+rVV10": [3.317, 5.018], "r²SCAN": [3.309, 5.067]}, "no_value": {"PBEsol": "Its stress-free polar phase wasn't found, so the film has no plane.", "LDA": "Its stress-free polar phase wasn't found, so the film has no plane."}, "what_explains_them_in_r²SCAN+rVV10": {"c_over_a": 1.513, "mean_u": 0.4004, "least_and_most_buckling_of_a_column_A": [0.35, 0.63], "volume_per_cation_site_A3": 23.91, "density_g_per_cm3": 3.471, "by_element": {"Al": {"coordination": 4.0, "bond_A": 1.905, "bader_charge_e": 2.49, "born_charge_11_33_e": [2.69, 2.81], "shift_against_N_pm_per_MV_per_cm": 0.29, "shift_against_N_pm_per_percent_of_strain": 1.03}, "Sc": {"coordination": 4.0, "bond_A": 2.076, "bader_charge_e": 1.87, "born_charge_11_33_e": [3.04, 3.23], "shift_against_N_pm_per_MV_per_cm": 0.46, "shift_against_N_pm_per_percent_of_strain": 2.29}, "N": {"coordination": 3.8, "bond_A": 1.971, "bader_charge_e": -2.18, "born_charge_11_33_e": [-2.86, -3.02]}}, "mean_stress_in_the_plane_GPa": -3.3, "effective_polar_frequency_11_33_per_cm": [602, 462], "ions'_part_of_the_permittivity_33": {"linear": 8.85, "between fields of ±1 MV/cm": 8.84}, "with_the_ions_clamped": {"e33_C_per_m2": -0.56, "C33_GPa": 333}, "ions'_part_of_e33_C_per_m2": {"linear": 3.4, "between strains of ±0.5%": 3.41}}}}, "changes": {"from": "AlN with Sc on 50% of the cation sites, as a (0001) film at 0% biaxial strain", "the wurtzite phase's static permittivity along c": {"r²SCAN+rVV10": -3.74, "r²SCAN": -2.96, "methods_agree_on_the_sign": "yes"}, "the wurtzite phase's e33, in C/m²": {"r²SCAN+rVV10": -1.1, "r²SCAN": -1.02, "methods_agree_on_the_sign": "yes"}, "the wurtzite phase's d33 with its plane clamped, in pm/V": {"r²SCAN+rVV10": -14.54, "r²SCAN": -13.02, "methods_agree_on_the_sign": "yes"}, "the wurtzite phase's thickness coupling kt², in %": {"r²SCAN+rVV10": -16.0, "r²SCAN": -16.4, "methods_agree_on_the_sign": "yes"}, "the wurtzite phase's C33, in GPa": {"r²SCAN+rVV10": 39, "r²SCAN": 45, "methods_agree_on_the_sign": "yes"}}, "r²SCAN+rVV10_structure_of_the_wurtzite_phase": {"cell_A": [[9.951, 0.0, 0.0], [0.0, 11.49, 0.0], [0.0, 0.0, 10.036]], "fractional_positions": {"Al": "0.9943 0.0066 0.0026; 0.1643 0.2427 0.9990; 0.9960 0.0102 0.5048; 0.1516 0.2537 0.5070; 0.9943 0.1739 0.7555; 0.1564 0.4102 0.7547; 0.9923 0.6636 0.2612; 0.9901 0.4928 0.5120; 0.9938 0.6592 0.7463; 0.3371 0.1769 0.2635; 0.5045 0.4121 0.2620; 0.5120 0.2510 0.5059; 0.5121 0.9213 0.2587; 0.5071 0.9215 0.7499; 0.8337 0.2509 0.9955; 0.6725 0.0051 0.5076; 0.8336 0.2500 0.5122; 0.6734 0.1677 0.7515; 0.8300 0.4134 0.7515; 0.6664 0.4933 0.0001; 0.8330 0.9126 0.2643; 0.6781 0.4979 0.5072; 0.8327 0.7399 0.5048; 0.6781 0.6605 0.7573", "Sc": "0.9967 0.1657 0.2455; 0.1582 0.4117 0.2435; 0.9919 0.4957 0.9854; 0.1588 0.7503 0.0035; 0.1602 0.9236 0.2433; 0.1519 0.7519 0.4920; 0.1639 0.9229 0.7508; 0.3389 0.0092 0.0081; 0.5016 0.2532 0.9952; 0.3390 0.0058 0.4833; 0.3308 0.1701 0.7321; 0.5068 0.4186 0.7371; 0.3341 0.4927 0.0003; 0.5038 0.7512 0.9846; 0.3365 0.6683 0.2554; 0.3273 0.4873 0.4911; 0.5152 0.7527 0.5071; 0.3276 0.6648 0.7385; 0.6786 0.0005 0.9945; 0.6668 0.1638 0.2514; 0.8279 0.4180 0.2518; 0.8403 0.7529 0.9978; 0.6684 0.6658 0.2427; 0.8376 0.9160 0.7301", "N": "0.9787 0.9957 0.1919; 0.1784 0.2369 0.1887; 0.9927 0.1697 0.4532; 0.1412 0.4096 0.4492; 0.0017 0.0208 0.6913; 0.1461 0.2563 0.6943; 0.9976 0.1685 0.9494; 0.1627 0.3998 0.9475; 0.9927 0.5126 0.1911; 0.1530 0.7443 0.2195; 0.9831 0.6509 0.4506; 0.1510 0.9298 0.4505; 0.9956 0.4946 0.7068; 0.1470 0.7481 0.7009; 0.9996 0.6646 0.9316; 0.1586 0.9291 0.9682; 0.3526 0.0127 0.2261; 0.4921 0.2555 0.2067; 0.3316 0.1912 0.4595; 0.5210 0.4113 0.4565; 0.3457 0.9918 0.6934; 0.5169 0.2446 0.6951; 0.3236 0.1744 0.9378; 0.5099 0.4225 0.9405; 0.3430 0.4908 0.2201; 0.4999 0.7661 0.1996; 0.3359 0.6678 0.4681; 0.5222 0.9241 0.4466; 0.3154 0.4876 0.7007; 0.5197 0.7534 0.7181; 0.3284 0.6645 0.9508; 0.5037 0.9239 0.9368; 0.6748 0.9876 0.2039; 0.8312 0.2525 0.1828; 0.6736 0.1666 0.4587; 0.8326 0.4101 0.4615; 0.6611 0.0084 0.6976; 0.8326 0.2514 0.7015; 0.6788 0.1718 0.9419; 0.8174 0.4071 0.9411; 0.6513 0.4920 0.1889; 0.8454 0.7560 0.2076; 0.6795 0.6555 0.4490; 0.8359 0.9145 0.4629; 0.6832 0.5060 0.6942; 0.8341 0.7350 0.6946; 0.6756 0.6516 0.9494; 0.8509 0.9221 0.9338"}}, "run_times": ["one phase's search with PET-MAD, and its r²SCAN+rVV10 relaxations in our DFT code (96 atoms): 191 s on 4 vCPUs (AMD EPYC).", "one phase's search with PET-MAD, and its r²SCAN+rVV10 relaxations in our DFT code (96 atoms): 192 s on 8 vCPUs (AMD EPYC).", "one phase's r²SCAN+rVV10 relaxations in our DFT code as a clamped film, with starts and steps from PET-MAD (96 atoms): 163 s on 4 vCPUs (AMD EPYC).", "r²SCAN+rVV10 relaxations and responses to fields and strains, for 1 phase, in our DFT code (96 atoms): 1,218 s on 8 vCPUs (AMD EPYC).", "the phases relaxed again in r²SCAN, in our DFT code, with steps from PET-MAD (96 atoms): 154 s on 4 vCPUs (AMD EPYC).", "r²SCAN relaxations and responses to fields and strains, for 1 phase, in our DFT code (96 atoms): 657 s on 8 vCPUs (AMD EPYC).", "the phases relaxed again in PBEsol, in our DFT code, with steps from PET-MAD (96 atoms): 150 s on 4 vCPUs (AMD EPYC).", "the phases relaxed again in LDA, in our DFT code, with steps from PET-MAD (96 atoms): 98 s on 4 vCPUs (AMD EPYC).", "HSE06 single points in our DFT code, with a search for lower electronic states (96 atoms): 18 s on one H200."]}